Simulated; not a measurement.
{"formula": "LiCdScBr6", "space_group": "P-31c", "property": "effective masses", "method": {"name": "r²SCAN+rVV10 without spin–orbit coupling or phonons, as the bare bands' conductivity masses, averaged over each edge's carriers at 300 K", "program": "The DFT code and BoltzTraP2 26.3.1"}, "notes": ["A carrier's mass is the harmonic mean over directions.", "The distance to the next band is the least at one k-point, among the states within 0.1 eV of the edge.", "Values are capped at 50 mₑ. A heavier mass is only rough, and the interpolation's noise can make it far too light.", "The remaining notes are on the crystal's structure and ground state.", "The gap of a halide in r²SCAN+rVV10 is typically 25 to 35% too narrow, by our tests."], "caution": "Some of these results are doubtful; see the notes after them.", "values": {"electron_mass_mₑ": 4.7, "electron_masses_by_direction_mₑ": {"in the ab plane": 3.2, "along c": "over 50"}, "electron_density_of_states_mass_mₑ": 12, "effective_density_of_conduction_states_at_300_K_per_cm3": 1e+21, "conduction_bottom_at": "Γ", "distance_to_the_next_conduction_band_eV": 0.0, "hole_mass_mₑ": 2.4, "hole_masses_by_direction_mₑ": {"in the ab plane": 6.7, "along c": 1.0}, "hole_density_of_states_mass_mₑ": 3.2, "effective_density_of_valence_states_at_300_K_per_cm3": 1.4e+20, "valence_top_at": "Γ", "distance_to_the_next_valence_band_eV": 0.02}, "structure": {"cell": {"a": 6.757, "c": 12.344}, "sites": [["Li", "2b", 0, 0, 0], ["Cd", "2c", "1/3", "2/3", 0.25], ["Sc", "2d", "2/3", "1/3", 0.25], ["Br", "12i", 0.0133, 0.348, 0.6251]], "relaxed_in": "r²SCAN+rVV10", "starting_structure": "a calculated one from the Alexandria database"}, "ground_state": {"method": "r²SCAN+rVV10", "program": "dft", "energy_above_hull_meV_per_atom": 32, "magnetic_order": "none"}, "notes_on_the_results": {"notes": ["Electrons, whose edge lies at Γ: 3.17 mₑ in the ab plane and 140 along c, with a harmonic mean of 4.71. Their density-of-states mass, with all bands and valleys, is 11.8 mₑ. At the edge's own wavevector, the next band lies 0.07 eV higher. Among the states within 0.1 eV of the edge, that vertical distance falls to zero."], "on_the_method": {"known_error": "We have no test on bands as narrow as its electrons', whose masses depend strongly on the functional, and whose real carriers often hop as small polarons, while in our tests the holes' masses of nine semiconductors were 13% off HSE06's."}}, "run_times": {"this_property": ["r²SCAN+rVV10 single point with band energies, 5 runs (18 atoms, 32 k-points): from 10 s (bands at 24 k-points) to 47 s (bands at 320 k-points) on 16 vCPUs (Intel Xeon), summing to 2.4 min.", "BoltzTraP2, band interpolation and Boltzmann transport (18 atoms, 14 bands, 324 irreducible k-points): 7 s on 4 vCPUs (AMD EPYC).", "Together these used 38 vCPU-minutes."]}}